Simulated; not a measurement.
{"formula": "CsAuI3", "space_group": "I4/mmm", "property": "an insulator's gap by self-consistent GW, with excitons in the screening", "method": {"name": "QSGW with the vertex, starting from the crystal as relaxed in r²SCAN+rVV10", "program": "VASP 6.6.1; our DFT code", "as_run": ["QSGW with the vertex, by VASP on top of our DFT code's G₀W₀, on the structure that r²SCAN+rVV10 relaxed in our DFT code, without spin–orbit coupling or phonons. Starting from HSE06, the levels and orbitals are iterated in both G and the screening, first plainly and then with the attraction between electrons and holes in the screening."], "in_general": "Quasiparticle self-consistent GW, with a vertex that adds the attraction between electrons and holes to its screening, and so removes most of plain QSGW's excess. A like method missed measured gaps by 0.3 eV on average over 101 crystals (Großmann and colleagues, 2025). Spin–orbit coupling and phonons, which both narrow gaps, are left out. Our DFT code calculates the first step and VASP the further cycles. Our own scripts extrapolate the first step in plane waves and k-points, add the cycles' change, corrected for their coarse mesh, and interpolate onto denser bands.", "caveats": ["The vertex's step is from 4 k-points, with 41 filled bands and 60 empty ones. The numerical error is about ±0.33 eV, its largest part from the vertex's bands and cycles."]}, "notes": ["QSGW with the vertex, by VASP on top of our DFT code's G₀W₀, on the structure that r²SCAN+rVV10 relaxed in our DFT code, without spin–orbit coupling or phonons. Starting from HSE06, the levels and orbitals are iterated in both G and the screening, first plainly and then with the attraction between electrons and holes in the screening.", "The attraction between electrons and holes makes the electrons screen more strongly, and that is what narrows the gap."], "structure": {"cell": {"a": 8.216, "c": 11.992}, "sites": [["Cs", "4d", 0, 0.5, 0.25], ["Au", "2a", 0, 0, 0], ["Au", "2b", 0, 0, 0.5], ["I", "4e", 0, 0, 0.2183], ["I", "8h", 0.2689, 0.2689, 0]], "relaxed_in": "r²SCAN+rVV10", "starting_structure": "a measured one from the Crystallography Open Database"}, "values": {"band_gap_by_QSGW_with_the_vertex_in_eV": null, "least_direct_gap_by_QSGW_with_the_vertex_in_eV": null}, "notes_on_the_results": {"notes": ["Band gap by QSGW with the vertex: not settled. It is roughly 0.8 eV, but the error is too large to count it.", "Between the two edge states HSE06 gives a gap of 0.73 eV, one step of GW from it gives 0.90, QSGW gives 1.21 and QSGW with the vertex gives 0.82.", "Spin–orbit coupling narrows r²SCAN's gap by 0.04 eV, which isn't included."]}, "run_times": {"this_calculation": ["Our DFT code, G₀W₀@HSE06 quasiparticle energies with their ground state, 2 runs (10 atoms, 998 bands, 100 eV screening cutoff): 31 s (16 k-points) and 37 s (3×3×3 k-mesh) on 16 vCPUs (AMD EPYC).", "Our DFT code, G₀W₀@HSE06 quasiparticle energies with their ground state (10 atoms, 4×4×4 k-mesh, 998 bands, 100 eV screening cutoff): 56 s on 60 vCPUs (AMD EPYC).", "Our DFT code, G₀W₀@r²SCAN quasiparticle energies with their ground state, 3 runs (10 atoms, 1 k-point): from 16 s (998 bands, 100 eV screening cutoff) to 93 s (2,027 bands, 165 eV screening cutoff) on 4 vCPUs (Intel Xeon), summing to 2.7 min.", "Our DFT code, G₀W₀@r²SCAN quasiparticle energies with their ground state (10 atoms, 1 k-point, 3,932 bands, 260 eV screening cutoff): 54 s on 16 vCPUs (AMD EPYC).", "Our DFT code, r²SCAN+rVV10 single point with band energies, 2 runs (10 atoms, 75 k-points): 9 s (bands at 6 k-points) and 12 s (bands at 7 k-points) on 4 vCPUs (AMD EPYC).", "Our DFT code, r²SCAN single point, 2 runs (10 atoms): 11 s (3×3×3 k-mesh) and 21 s (5×5×5 k-mesh) on 4 vCPUs.", "Our DFT code, r²SCAN single point with band energies (10 atoms, 75 k-points, bands at 60 k-points): 8 s on 16 vCPUs (AMD EPYC).", "Our DFT code, r²SCAN single point with band energies, 5 runs (10 atoms, 75 k-points): from 11 s (bands at 5 k-points) to 23 s (bands at 33 k-points) on 4 vCPUs (Intel Xeon), summing to 83 s.", "Our DFT code, r²SCAN+SOC single point with band energies, 2 runs (10 atoms, 75 k-points): 16 s (bands at 9 k-points) and 40 s (with a search for the band edges over many further k-points) on 16 vCPUs (AMD EPYC)."]}}